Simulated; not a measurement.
{"fragment": "CH3CHI", "formula": "C2H4I", "covered_by": "PF3*, 3 in the cell, or 2.9 a nm²", "face": "Ir(111)", "about": "Part of a network of reactions for the thermal atomic layer deposition of Ir on itself. The slab was cut from the crystal at rev-vdW-DF2's lattice (a = 3.859 Å), and is 11.1 Å thick, with its lowest 67% of atoms held. In rev-vdW-DF2's tests of this slab with Cl, CO and an adatom, a finer k-mesh than the energies' moved an energy of adsorption by up to 0.02 eV (1.0%), a wider cell (where the site was the same) by 0.05 eV (2.3%), and more held layers by 0.06 eV (2.9%), where the percentages are of those energies' mean size.", "method": "Plane-wave PAW DFT in our DFT code. rev-vdW-DF2 made the structures and vibrations, from starts that learned potentials proposed, and r²SCAN+rVV10, optB88-vdW and RPBE are single points on those structures. optB88-vdW is close kin to rev-vdW-DF2, so their agreement shows little. RPBE has no dispersion, so it binds large fragments too weakly, to the slab and to each other. A star marks what is adsorbed. Energies are electronic, with no zero-point energy unless they say so. PET-MAD ran with D3 dispersion. The slab is Ir96, with its lowest 64 atoms held, in a cell of 1.03 nm² by 27.5 Å, with a dipole correction. Its k-mesh is 2×2 shifted for structures and 3×3 shifted for energies, which are extrapolated from a Gaussian smearing of 0.2 eV. Each energy had a search for lower electronic states. rev-vdW-DF2's also tested for a magnet, and the other methods have spin only where it found one. In a bond or a structure the slab's atoms are marked (s) and the layer's (l), and z is from the slab's highest atom under the layer alone. Atoms count as bonded within 1.22 times the sum of their covalent radii plus 0.1 Å, and hollows of different stacking aren't told apart. Wavenumbers are with the slab held still, so by the reduced mass the stretch of a bond to one of its atoms is too low, by up to about half where that atom is much the lighter. The layer is held still too, so the stretch of a heavy atom's bond to one of its light atoms can be several times too low. The layer's copies are spectators, and whatever the equation names is added to them. Every structure has that same count, which stay whole on the slab but are arranged anew, and its energy is taken against the layer alone, as its own search arranged it, which needn't be the lowest way. What is added can squeeze the spectators into the rest of a small cell, which can cost more than on a wide face at this coverage. Only a metal atom that is added, bare or in a complex, may bond to spectators, and not if one of its ligands is their like. Any other bond to one counts as another species, and so as another step. Whether such a layer would form, or last at a process's temperature, isn't tested here.", "the_layer_alone_in_rev-vdW-DF2": {"copies_by_their_bonds": {"P to 1 Ir": 3}}, "known_errors": ["Against 9 binding energies of H, O and small molecules on Ru, Rh and Ir, derived from measurements, the mean absolute error was 0.33 eV (29% of the mean size) in rev-vdW-DF2, 0.49 (43%) in r²SCAN+rVV10, 0.33 (29%) in optB88-vdW and 0.29 (25%) in RPBE. In rev-vdW-DF2, all of them were too strong. RPBE's error is mostly that of NH₃ and two alkanes, which it binds too weakly or not at all. In rev-vdW-DF2, 7 differences between them of over 0.2 eV (0.61 on average) were 25% off, and 100% had the right sign. So rev-vdW-DF2 missed our pass mark (0.2 eV and 25%, with differences under 50% off and 85% right in sign). Trends between faces are barely tested. No measured case had a halogen, a precursor or a large ligand, or was on Mo or a compound.", "That check is of clean faces. Among spectators only two values were checked, water's binding among O on Ru and CO's barrier to burning among O on Rh (with 0.44 of a layer, against the measured 0.5), and the mean absolute error was 0.18 eV (20% of the mean size) in rev-vdW-DF2, 0.33 (37%) in r²SCAN+rVV10, 0.18 (21%) in optB88-vdW and 0.27 (30%) in RPBE. These are too few for a pass.", "A lower arrangement may exist. A fragment that is no step's reactant has seldom had such a start.", "Of 161 random states and tops on covered faces, a search twice as long from another seed found one lower by over 0.1 eV for 29 (18%), by 1.12 eV at most, and only a higher one for 25. It found one for 1 of the 2 that had none.", "In 14 random cases with no spin in the narrower cells, VASP's r²SCAN+rVV10 gave the saddles' heights over their two ends within 0.008 eV of this program's on average (1.0% of their mean size), and 0.04 eV at worst."], "search": "The learned potential PET-MAD relaxed 56 starts, and then 32 changes to the lowest. Some were set aside, as it broke up (41 starts). Another learned potential relaxed the lowest again. DFT relaxed 4 of the proposed structures.", "reaction": "2 CH4(g) + HI(g) → CH3CHI* + 2.5 H2(g)", "its_energy_eV": {"covered": {"rev-vdW-DF2": 0.65, "r²SCAN+rVV10": 0.63, "optB88-vdW": 0.6, "RPBE": 2.38, "range": "1.78 eV, 167% of their mean size (0.05 eV without RPBE)", "signs": "agree"}}, "in_rev-vdW-DF2": {"bonded": "C to 1 Ir; I to 1 Ir", "bonds_to_the_slab_Å": {"C5–Ir(s)": [2.05], "I7–Ir(s)": [2.65]}, "own_bonds_Å": {"C1–H2": 1.1, "C1–H3": 1.1, "C1–H4": 1.1, "C1–C5": 1.51, "C5–H6": 1.1, "C5–I7": 2.33}, "bader_charge_e": 0.16, "bader_charges_e": {"C1": 0.03, "H2": 0.01, "H3": 0.01, "H4": 0.05, "C5": -0.2, "H6": 0.06, "I7": 0.19}, "work_function_eV": {"the_layer_alone": 5.55, "with_it": 5.26}, "wavenumbers_cm-1": "30 74 111 125 203 254 278 346 484 912 957 990 1042 1211 1342 1405 1411 2923 2981 2997 3004", "to_the_nearest_spectators_Å": ["I7–F(l) 3.38", "I7–F(l) 3.70", "I7–F(l) 3.85"], "structure_Å": "C1 0.00 0.00 2.84; H2 -0.57 -0.90 2.55; H3 0.24 -0.06 3.91; H4 -0.65 0.87 2.69; C5 1.23 0.20 1.99; H6 1.89 0.98 2.38; I7 2.61 -1.63 2.42; Ir(s) 1.13 0.23 -0.06; Ir(s) 2.51 -2.15 -0.18; F(l) 4.84 -4.16 2.69; F(l) 6.25 -1.18 2.90; F(l) -0.26 -4.15 2.92"}, "notes": ["On the clean face it relaxed to CH3CH* + I*."], "doubts": ["Some of these results are doubtful; see the notes after them."], "notes_on_the_results": {"doubts": ["In rev-vdW-DF2 3 of 4 starts of CH3CHI* didn't stay as they were. The lowest of those became CH3CH* + I*, 0.70 eV below the given state, which may be short-lived."]}, "run_times": ["a search for a fragment's layers with the learned potential PET-MAD (128 atoms): 2,328 s on 16 vCPUs (AMD EPYC).", "anneals by molecular dynamics, and relaxations with a learned potential, and not DFT (108 atoms): 124 s on one shared H100.", "relaxations with a learned potential, and not DFT, 2 runs (108 to 115 atoms): 2 to 3 s each on one shared H100.", "rev-vdW-DF2 relaxation of a slab in our DFT code, 9 runs (108 to 115 atoms): 72 to 653 s each on 16 vCPUs (AMD EPYC, Intel Xeon).", "rev-vdW-DF2 single point on a slab in our DFT code, with a search for lower electronic states, 3 runs (108 to 115 atoms): 36 to 1,233 s each on 16 vCPUs (AMD EPYC, Intel Xeon).", "a search for a fragment's poses with the learned potential PET-MAD (103 atoms): 550 s on 16 vCPUs (AMD EPYC).", "a search for a fragment's poses among spectators with the learned potential PET-MAD (115 atoms): 749 s on 16 vCPUs (AMD EPYC).", "r²SCAN+rVV10 single point on a slab in our DFT code, with a search for lower electronic states, 2 runs (108 to 115 atoms): 253 to 362 s each on 16 vCPUs (AMD EPYC).", "optB88-vdW single point on a slab in our DFT code, with a search for lower electronic states, 2 runs (108 to 115 atoms): 64 to 225 s each on 16 vCPUs (AMD EPYC, Intel Xeon).", "RPBE single point on a slab in our DFT code, with a search for lower electronic states, 2 runs (108 to 115 atoms): 71 to 123 s each on 16 vCPUs (AMD EPYC).", "rev-vdW-DF2 force constants of an adsorbate by finite differences in our DFT code, 2 runs (115 atoms): 566 to 600 s each on 16 vCPUs (AMD EPYC, Intel Xeon)."]}